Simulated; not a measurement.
{"property": "how strain changes a point defect's energies", "host": "L1₂ Al3Sc", "formula": "Al3Sc", "defect": "Li on a site of Al", "symbol": "Li_Al", "method": "Plane-wave PAW DFT, in a supercell of 108 sites with 6×6×6 k-points, Methfessel–Paxton smearing of 0.2 eV and the defect's own symmetry, at 0 K and without vibrations, dispersion or spin–orbit coupling. It started on that site and was rattled and relaxed, and no other site was searched. PBEsol relaxed the atoms to 0.005 eV/Å without strain, and to 0.01 at each strain of the series. r²SCAN and RPBE each moved the atoms again, without strain. Each method has its own lattice and elastic constants, and its cutoff's middle is 390 eV in PBEsol, 450 eV in r²SCAN and 390 eV in RPBE. Each relaxed cell was searched for lower electronic states of that symmetry. A strained one starts from the unstrained structure and magnetic order, so another form may come lower under strain. Dipoles come from the stress less the perfect supercell's, averaged over the defect's own symmetry.", "known_error": "On about 4×4×4 k-points the main method (PBEsol, or RPBE in Fe, Co and Ni) missed 63 measured volumes of solutes and vacancies in elemental metals by just over 25% of their mean size on average, with every clear sign right, which narrowly fails a mark that was set beforehand. It was worst in iron and for both vacancies that were checked, whose contractions came out about twice the measured ones. No compound was checked. The series' departures from straight lines depend on the k-mesh, and are unsure.", "definitions": "Strain and stress are positive in tension. The conventional cell's a lies along x and its b in the plane of x and y, and tensors are listed as xx, yy, zz, yz, xz and xy. The elastic dipole is minus the formation energy's slope in the strain, with the atoms' chemical potentials fixed. The relaxation volume is that energy's slope in the pressure, where 1 Å³ is 6.24 meV/GPa. It's the crystal's change of volume at a fixed number of sites. An atom's listed neighbours are only its nearest, and may leave out bonds that are over about a tenth longer. Under biaxial strain the crystal is a film on the named plane with a free face, and under uniaxial stress a bar along the named direction with free sides, both by linear elasticity. Slopes are for the printed orientation under each equivalent plane or direction. The series takes at each sign the one that lowers the energy most, as if the defect could turn.", "notes": [], "host_crystal": {"space_group": "Pm-3m", "a_b_c_Å": {"PBEsol": [4.071, 4.071, 4.071], "r²SCAN": [4.086, 4.086, 4.086], "RPBE": [4.138, 4.138, 4.138]}, "volume_per_atom_Å3": {"PBEsol": 16.87, "r²SCAN": 17.06, "RPBE": 17.71}, "bulk_modulus_GPa": {"PBEsol": 92, "r²SCAN": 94, "RPBE": 83}, "elastic_constants_in_PBEsol_GPa": {"C11": 192, "C12": 42, "C44": 78}}, "structure_in_PBEsol": {"point_group_within_0.04_Å": "4/mmm", "in_words": "One Li has 8 Al at 2.85 Å and 4 Sc at 2.92 Å, and lies on a site of Al, which in the perfect crystal has 12 neighbours at a mean 2.88 Å.", "nearest_atoms_Å": ["Li 0.00 0.00 0.00", "Al 2.01 -2.01 0.00", "Al 2.01 0.00 -2.01", "Al 2.01 0.00 2.01", "Al -2.01 -2.01 0.00", "Al -2.01 0.00 -2.01", "Al 2.01 2.01 0.00", "Al -2.01 0.00 2.01", "Al -2.01 2.01 0.00", "Sc 0.00 -2.06 -2.06", "Sc 0.00 -2.06 2.06", "Sc 0.00 2.06 -2.06", "Sc 0.00 2.06 2.06"]}, "Bader_charges_and_volumes_in_PBEsol": "Li +0.80 e and 3.5 Å³; the perfect host's Al -0.36 e and 18.4 Å³; the perfect host's Sc +1.09 e and 12.2 Å³", "elastic_dipole_eV": {"PBEsol": [1.2, 0.7, 0.7, 0.0, 0.0, 0.0], "r²SCAN": [1.7, 1.0, 1.0, 0.0, 0.0, 0.0], "RPBE": [1.5, 0.7, 0.7, 0.0, 0.0, 0.0]}, "relaxation_volume_Å3": {"PBEsol": 1.5, "r²SCAN": 2.1, "RPBE": 1.8}, "slopes_of_the_formation_energy": {"meV_per_%_of_biaxial_strain": {"(0 0 1), (0 1 0)": {"PBEsol": -16, "r²SCAN": -23, "RPBE": -19}, "(1 0 0)": {"PBEsol": -8, "r²SCAN": -12, "RPBE": -7}}, "meV_per_%_of_strain_under_uniaxial_stress": {"[1 0 0]": {"PBEsol": -10, "r²SCAN": -14, "RPBE": -12}, "[0 1 0], [0 0 1]": {"PBEsol": -3, "r²SCAN": -5, "RPBE": -3}}}, "agreement_of_the_methods": "Each of the defect's volumes and slopes has 3 methods. Of the 4 that aren't close to zero, they agree on every sign, and their range is a median 29% of the largest size.", "series_in_PBEsol": {"hydrostatic_pressure": {"volume_change_%": [-1.5, 0.0, 1.5], "pressure_GPa": [1.42, 0.0, -1.33], "defect": {"change_in_formation_energy_meV": [12, 0, -14], "mean_distance_from_Li_to_its_8_nearest_Al_Å": [2.83, 2.845, 2.86]}}, "biaxial_strain_on_(0 0 1)_unless_another_is_named": {"strain_%": [-2.0, -1.0, 0.0, 1.0, 2.0], "stress_GPa": [-4.75, -2.26, 0.0, 2.05, 3.88], "volume_change_per_unit_strain": 1.56, "defect": {"plane": ["(1 0 0)", "(1 0 0)", null, "(0 0 1)", "(0 0 1)"], "change_in_formation_energy_meV": [5, 6, 0, -18, -38], "mean_distance_from_Li_to_its_8_nearest_Al_Å": [2.831, 2.838, 2.845, 2.865, 2.886]}}, "uniaxial_stress_along_[1 0 0]_unless_another_is_named": {"strain_%": [-1.0, 0.0, 1.0], "stress_GPa": [-1.79, 0.0, 1.74], "volume_change_per_unit_strain": 0.64, "defect": {"direction": ["[0 1 0]", null, "[1 0 0]"], "change_in_formation_energy_meV": [3, 0, -11], "mean_distance_from_Li_to_its_8_nearest_Al_Å": [2.842, 2.845, 2.857]}}}, "run_times": ["PBEsol relaxation, in the DFT code (108 atoms): 15 s on 32 vCPUs (AMD EPYC).", "PBEsol relaxation and search for lower states of the perfect supercell, in the DFT code (108 atoms): 32 s on 32 vCPUs (AMD EPYC).", "PBEsol relaxation and search for lower states, in the DFT code (108 atoms): 268 s on 32 vCPUs (Intel Xeon).", "PBEsol relaxations and searches for lower states under strain of the perfect supercell, in the DFT code, 5 runs (108 atoms): 64 to 221 s each on 32 vCPUs (AMD EPYC).", "PBEsol relaxations and searches for lower states under strain, in the DFT code, 3 runs (108 atoms): 240 to 417 s each on 32 vCPUs (AMD EPYC, Intel Xeon).", "r²SCAN relaxation and search for lower states of the perfect supercell, in the DFT code (108 atoms): 53 s on 32 vCPUs (AMD EPYC).", "r²SCAN relaxation and search for lower states, in the DFT code (108 atoms): 183 s on 32 vCPUs (AMD EPYC).", "RPBE relaxation and search for lower states of the perfect supercell, in the DFT code (108 atoms): 46 s on 32 vCPUs (AMD EPYC).", "RPBE relaxation and search for lower states, in the DFT code (108 atoms): 117 s on 32 vCPUs (Intel Xeon)."]}